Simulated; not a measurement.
{"material": "amorphous Zr₀.₈Y₀.₂O₁.₉ on Ge", "family": "amorphous insulators on silicon, germanium and other cubic channels", "design": {"channel": "Ge", "host": "Zr", "guest": "Y", "share": 0.2, "nitrogen": 0}, "what": "one periodic stack of amorphous Zr₀.₈Y₀.₂O₁.₉ and Ge(001), with two interfaces", "formula": "Y8Zr32Ge88O92", "method": "A stack is periodic, with two abrupt interfaces on Ge(001), and has no native oxide, interlayer, hydrogen or fixed charge. The insulator has just enough extra anions to take the electrons of the faces' cut bonds. The insulator was melted and quenched between the faces by the learned potential PET-MAD, with every mass set to 25 u, under restraints that keep the channel whole, its back bonds free of anions, the anions apart and the film unpolarised. Then r²SCAN relaxed it for up to about eight steps at one k-point, with the channel's inner planes held, and lined up the two sides by the potentials at their atoms. The insulator's edges are medians over 6 cells of the glass alone, which PET-MAD quenched and r²SCAN relaxed. They are from PBE0 with 1/ε∞ of exact exchange, in one snapshot of PET-MAD's zero-point and 300 K vibrations. The channel's edges are HSE06's at r²SCAN's lattice, with the valence edge raised as spin–orbit coupling raises r²SCAN's. The code is our DFT code, but for the channel's lattice and spin–orbit shift and the glass's ε∞, which are VASP's.", "check_against_measurements": {"summary": "This method failed its check, against internal photoemission from one group on 12 channels and photoemission from seven groups on silicon. Between channels, a change in the insulator's conduction edge over the channel's valence edge was 0.68 eV off (root mean square), where 0.5 was allowed and predicting no change gives 0.70. A change of insulator was 0.69 eV off for electrons, against 0.64, and 0.87 for holes, against 0.92. Without silica, both were about twice as far off as predicting no change. Against internal photoemission, the conduction edges of insulators other than silica lay 0.5 eV too low on silicon, on average, and 0.5 eV too high on germanium. Barriers for holes were 0.7 eV too high on average, and Al₂O₃'s and HfO₂'s on silicon 0.9 to 2.3 eV too high. Nine of the alloy channels weren't compared, SiGe among them. The channel's gap, which the barrier for electrons subtracts, is unchecked, as are the density, the permittivity and the bonds.", "properties": {}}, "caveats": ["The potential feels no long-range field, and it sets where the ions near the interface end up, and so the interface's dipole. Melting eight pairs again in r²SCAN moved their mean barriers by up to 0.7 eV, and the standard errors leave that out.", "A stack has a gap if r²SCAN gives it over 0.3 eV at its one k-point. The others are averaged in, and the mean is unsound if they are the majority.", "By our own rule, a cell is partly crystallised if its cations' strongest Bragg peak is over half a perfect crystal's. Glassy ones have 0.15 to 0.4 of it, and some lie between.", "The hybrid's gaps of these glasses can miss those of real films by about 2 eV either way. Silica's is 9.9 eV against a measured 8.9 (Afanas'ev and Stesmans, 2000)."], "this_stack": {"electron_barrier_ev": 2.568, "hole_barrier_ev": 2.408, "r2scan_gap_at_one_k_point_ev": 0.899}, "mean_of_all_stacks": {"electron_barrier_ev": 2.213, "hole_barrier_ev": 2.762, "percent_with_a_gap": 100.0}, "partly_crystallised": false, "strongest_bragg_peak_of_the_cations": 0.337, "mean_atom_of_the_channel_faces": {"bonds_to_insulator_anions": 2.0, "bonds_to_insulator_cations": 0.0, "bonds_along_the_face": 0.0, "share_with_under_four_bonds": 0.0}, "largest_force_left_ev_angstrom": 0.12, "quench_ps": 13.8, "structure_from_learned_potential": {"lattice_angstrom": [[11.361, 0.0, 0.0], [0.0, 11.361, 0.0], [0.0, 0.0, 30.565]], "sites_fractional": [["Ge", 0.0335, 0.0412, 0.4702], ["Ge", 0.2465, 0.2398, 0.4599], ["Ge", 0.0256, 0.5198, 0.4735], ["Ge", 0.249, 0.7325, 0.4691], ["Ge", 0.5135, 0.0021, 0.4655], ["Ge", 0.7294, 0.223, 0.463], ["Ge", 0.5364, 0.5307, 0.4609], ["Ge", 0.7478, 0.7505, 0.4675], ["Ge", 0.1263, 0.383, 0.4205], ["Ge", 0.3778, 0.1168, 0.4176], ["Ge", 0.1302, 0.88, 0.4257], ["Ge", 0.3822, 0.6298, 0.4178], ["Ge", 0.6335, 0.3757, 0.418], ["Ge", 0.8832, 0.1257, 0.4196], ["Ge", 0.6289, 0.8717, 0.4182], ["Ge", 0.8854, 0.6285, 0.424], ["Ge", 0.0022, 0.2565, 0.3731], ["Ge", 0.2496, 0.9959, 0.373], ["Ge", 0.0037, 0.7557, 0.3757], ["Ge", 0.2532, 0.5018, 0.3729], ["Ge", 0.5004, 0.2514, 0.3729], ["Ge", 0.7545, 0.0003, 0.373], ["Ge", 0.5027, 0.7543, 0.3712], ["Ge", 0.7597, 0.505, 0.3738], ["Ge", 0.125, 0.125, 0.3252], ["Ge", 0.375, 0.375, 0.3252], ["Ge", 0.125, 0.625, 0.3252], ["Ge", 0.375, 0.875, 0.3252], ["Ge", 0.625, 0.125, 0.3252], ["Ge", 0.875, 0.375, 0.3252], ["Ge", 0.625, 0.625, 0.3252], ["Ge", 0.875, 0.875, 0.3252], ["Ge", 0.0, 0.0, 0.2788], ["Ge", 0.25, 0.25, 0.2788], ["Ge", 0.0, 0.5, 0.2788], ["Ge", 0.25, 0.75, 0.2788], ["Ge", 0.5, 0.0, 0.2788], ["Ge", 0.75, 0.25, 0.2788], ["Ge", 0.5, 0.5, 0.2788], ["Ge", 0.75, 0.75, 0.2788], ["Ge", 0.125, 0.375, 0.2323], ["Ge", 0.375, 0.125, 0.2323], ["Ge", 0.125, 0.875, 0.2323], ["Ge", 0.375, 0.625, 0.2323], ["Ge", 0.625, 0.375, 0.2323], ["Ge", 0.875, 0.125, 0.2323], ["Ge", 0.625, 0.875, 0.2323], ["Ge", 0.875, 0.625, 0.2323], ["Ge", 0.0, 0.25, 0.1858], ["Ge", 0.25, 0.0, 0.1858], ["Ge", 0.0, 0.75, 0.1858], ["Ge", 0.25, 0.5, 0.1858], ["Ge", 0.5, 0.25, 0.1858], ["Ge", 0.75, 0.0, 0.1858], ["Ge", 0.5, 0.75, 0.1858], ["Ge", 0.75, 0.5, 0.1858], ["Ge", 0.125, 0.125, 0.1394], ["Ge", 0.375, 0.375, 0.1394], ["Ge", 0.125, 0.625, 0.1394], ["Ge", 0.375, 0.875, 0.1394], ["Ge", 0.625, 0.125, 0.1394], ["Ge", 0.875, 0.375, 0.1394], ["Ge", 0.625, 0.625, 0.1394], ["Ge", 0.875, 0.875, 0.1394], ["Ge", 0.0067, 0.998, 0.0879], ["Ge", 0.253, 0.2491, 0.0924], ["Ge", 0.0071, 0.493, 0.0929], ["Ge", 0.257, 0.7508, 0.0888], ["Ge", 0.501, 0.9958, 0.093], ["Ge", 0.7612, 0.245, 0.0932], ["Ge", 0.4958, 0.5012, 0.0928], ["Ge", 0.7588, 0.7471, 0.0947], ["Ge", 0.1373, 0.3768, 0.0443], ["Ge", 0.3777, 0.1231, 0.0472], ["Ge", 0.1449, 0.8822, 0.0385], ["Ge", 0.3851, 0.625, 0.04], ["Ge", 0.6311, 0.3745, 0.0538], ["Ge", 0.8951, 0.1401, 0.0406], ["Ge", 0.64, 0.8765, 0.0503], ["Ge", 0.8914, 0.6279, 0.0498], ["Ge", 0.0428, 0.2477, 0.9892], ["Ge", 0.2564, 0.0332, 0.9887], ["Ge", 0.0349, 0.725, 0.0005], ["Ge", 0.241, 0.5127, 0.9933], ["Ge", 0.5262, 0.2348, 0.0085], ["Ge", 0.7424, 0.0248, 0.004], ["Ge", 0.5497, 0.7297, 0.0015], ["Ge", 0.7485, 0.5091, 0.0114], ["O", 0.7743, 0.4062, 0.7092], ["Zr", 0.9822, 0.1241, 0.7327], ["Zr", 0.1167, 0.4008, 0.6051], ["O", 0.0368, 0.775, 0.5502], ["Zr", 0.7531, 0.116, 0.6598], ["Zr", 0.383, 0.6351, 0.855], ["O", 0.7485, 0.9917, 0.6003], ["O", 0.0323, 0.2621, 0.5771], ["O", 0.7621, 0.9645, 0.9518], ["Y", 0.558, 0.9791, 0.9282], ["Zr", 0.4774, 0.4055, 0.9092], ["O", 0.9659, 0.4663, 0.5215], ["O", 0.6581, 0.6178, 0.9824], ["O", 0.4848, 0.0275, 0.6024], ["O", 0.9595, 0.7845, 0.9562], ["O", 0.3534, 0.8833, 0.7547], ["O", 0.3433, 0.0951, 0.8151], ["O", 0.2215, 0.0661, 0.6327], ["O", 0.2721, 0.4381, 0.9434], ["Zr", 0.6504, 0.2018, 0.8395], ["Zr", 0.9768, 0.9498, 0.8195], ["O", 0.7915, 0.9278, 0.8111], ["Zr", 0.9082, 0.8873, 0.5626], ["Zr", 0.3916, 0.8847, 0.5737], ["O", 0.3384, 0.0031, 0.9407], ["O", 0.9766, 0.7789, 0.6627], ["O", 0.1319, 0.0449, 0.7157], ["O", 0.1513, 0.5574, 0.8659], ["O", 0.3106, 0.7579, 0.5217], ["O", 0.7306, 0.231, 0.6078], ["Zr", 0.2283, 0.7733, 0.7825], ["O", 0.5672, 0.4727, 0.6927], ["O", 0.9654, 0.1265, 0.799], ["O", 0.9885, 0.0238, 0.5247], ["Zr", 0.7639, 0.908, 0.7459], ["O", 0.9131, 0.2077, 0.6731], ["Zr", 0.6131, 0.3352, 0.7425], ["O", 0.0699, 0.6797, 0.7872], ["O", 0.7312, 0.6479, 0.6564], ["O", 0.4595, 0.5847, 0.9133], ["Zr", 0.3765, 0.1451, 0.6325], ["O", 0.1404, 0.1503, 0.4887], ["O", 0.7484, 0.2803, 0.7852], ["O", 0.4999, 0.9601, 0.5203], ["Y", 0.595, 0.369, 0.6334], ["O", 0.3949, 0.0549, 0.6991], ["O", 0.4595, 0.8417, 0.6481], ["Zr", 0.3732, 0.2795, 0.8137], ["O", 0.93, 0.4371, 0.6257], ["O", 0.4854, 0.4884, 0.5132], ["O", 0.4936, 0.2519, 0.5835], ["O", 0.8218, 0.7497, 0.5907], ["O", 0.8183, 0.4139, 0.975], ["O", 0.471, 0.3065, 0.9632], ["O", 0.9561, 0.9037, 0.7512], ["Zr", 0.6149, 0.8773, 0.8345], ["Zr", 0.1313, 0.0989, 0.5732], ["O", 0.019, 0.3261, 0.9396], ["O", 0.711, 0.4832, 0.5815], ["Zr", 0.9061, 0.6362, 0.6317], ["O", 0.5381, 0.2151, 0.7868], ["O", 0.7168, 0.8179, 0.8871], ["O", 0.9982, 0.3037, 0.7476], ["Y", 0.6577, 0.821, 0.6266], ["O", 0.3505, 0.6398, 0.7876], ["Zr", 0.9907, 0.7295, 0.7291], ["O", 0.6315, 0.2201, 0.6869], ["O", 0.8481, 0.5759, 0.8915], ["O", 0.2366, 0.4903, 0.5659], ["Y", 0.6234, 0.1126, 0.5589], ["O", 0.159, 0.7855, 0.7187], ["O", 0.8077, 0.8463, 0.506], ["O", 0.5438, 0.7526, 0.573], ["O", 0.1287, 0.6153, 0.9766], ["Zr", 0.3748, 0.3743, 0.5572], ["O", 0.9881, 0.4011, 0.8639], ["Zr", 0.2909, 0.3659, 0.7078], ["O", 0.6437, 0.6336, 0.4892], ["Zr", 0.7238, 0.5836, 0.718], ["Y", 0.6463, 0.6436, 0.9048], ["O", 0.6133, 0.1136, 0.985], ["Zr", 0.4598, 0.5716, 0.7395], ["Zr", 0.9871, 0.5987, 0.8429], ["O", 0.9547, 0.7797, 0.8546], ["O", 0.4749, 0.492, 0.5957], ["Zr", 0.5845, 0.5855, 0.559], ["O", 0.6252, 0.5097, 0.7688], ["O", 0.9702, 0.9979, 0.883], ["O", 0.7586, 0.2462, 0.5181], ["O", 0.9029, 0.4985, 0.7969], ["O", 0.5026, 0.2596, 0.8688], ["O", 0.5562, 0.7106, 0.7197], ["O", 0.3847, 0.4493, 0.8505], ["Zr", 0.1727, 0.6761, 0.5648], ["O", 0.1454, 0.136, 0.9713], ["O", 0.6628, 0.9408, 0.6855], ["Zr", 0.9407, 0.383, 0.6906], ["O", 0.6517, 0.4421, 0.9052], ["O", 0.2627, 0.2391, 0.7562], ["O", 0.2691, 0.0041, 0.5525], ["O", 0.1601, 0.9405, 0.8049], ["O", 0.0771, 0.591, 0.6106], ["O", 0.1457, 0.6205, 0.4905], ["Zr", 0.2817, 0.0551, 0.7533], ["Zr", 0.1552, 0.3954, 0.8929], ["O", 0.2493, 0.7956, 0.6046], ["O", 0.7993, 0.2779, 0.8662], ["O", 0.5399, 0.7979, 0.9507], ["O", 0.3168, 0.5342, 0.7038], ["O", 0.8171, 0.0664, 0.7222], ["O", 0.2291, 0.2765, 0.8577], ["O", 0.4264, 0.3901, 0.7585], ["O", 0.5942, 0.9109, 0.7696], ["O", 0.5471, 0.7029, 0.8435], ["O", 0.4019, 0.2979, 0.6659], ["O", 0.0228, 0.9806, 0.6052], ["O", 0.6518, 0.0466, 0.8662], ["Y", 0.8535, 0.3505, 0.5653], ["O", 0.1327, 0.3716, 0.6706], ["Zr", 0.4894, 0.8889, 0.7081], ["Zr", 0.9086, 0.3248, 0.8079], ["Zr", 0.8405, 0.4072, 0.9098], ["O", 0.2582, 0.2637, 0.5919], ["O", 0.9295, 0.5724, 0.6991], ["O", 0.6174, 0.1177, 0.4794], ["Zr", 0.8796, 0.8684, 0.9086], ["Y", 0.2897, 0.9705, 0.8659], ["O", 0.3348, 0.3043, 0.4993], ["Y", 0.1412, 0.8956, 0.6565], ["O", 0.4697, 0.9231, 0.8687], ["O", 0.8046, 0.7334, 0.7425], ["O", 0.2767, 0.7787, 0.8507]]}, "structure_after_r2scan": {"lattice_angstrom": [[11.361, 0.0, 0.0], [0.0, 11.361, 0.0], [0.0, 0.0, 30.565]], "sites_fractional": [["Ge", 0.0246, 0.0371, 0.4678], ["Ge", 0.2368, 0.2354, 0.4582], ["Ge", 0.0157, 0.5166, 0.4722], ["Ge", 0.239, 0.7294, 0.4678], ["Ge", 0.5031, 0.999, 0.4636], ["Ge", 0.7186, 0.2185, 0.461], ["Ge", 0.5256, 0.527, 0.4591], ["Ge", 0.7362, 0.7474, 0.4654], ["Ge", 0.1195, 0.3805, 0.42], ["Ge", 0.3698, 0.1147, 0.4167], ["Ge", 0.125, 0.8778, 0.4246], ["Ge", 0.3739, 0.6282, 0.417], ["Ge", 0.6264, 0.3739, 0.4173], ["Ge", 0.875, 0.1232, 0.4186], ["Ge", 0.6205, 0.87, 0.4169], ["Ge", 0.8777, 0.6265, 0.4236], ["Ge", 0.9978, 0.2531, 0.3722], ["Ge", 0.2458, 0.993, 0.3715], ["Ge", 0.9998, 0.7521, 0.3748], ["Ge", 0.2484, 0.4981, 0.372], ["Ge", 0.4961, 0.2478, 0.3721], ["Ge", 0.7497, 0.9968, 0.3719], ["Ge", 0.4977, 0.7506, 0.37], ["Ge", 0.7554, 0.5018, 0.3731], ["Ge", 0.125, 0.125, 0.3252], ["Ge", 0.375, 0.375, 0.3252], ["Ge", 0.125, 0.625, 0.3252], ["Ge", 0.375, 0.875, 0.3252], ["Ge", 0.625, 0.125, 0.3252], ["Ge", 0.875, 0.375, 0.3252], ["Ge", 0.625, 0.625, 0.3252], ["Ge", 0.875, 0.875, 0.3252], ["Ge", 0.0, 0.0, 0.2788], ["Ge", 0.25, 0.25, 0.2788], ["Ge", 0.0, 0.5, 0.2788], ["Ge", 0.25, 0.75, 0.2788], ["Ge", 0.5, 0.0, 0.2788], ["Ge", 0.75, 0.25, 0.2788], ["Ge", 0.5, 0.5, 0.2788], ["Ge", 0.75, 0.75, 0.2788], ["Ge", 0.125, 0.375, 0.2323], ["Ge", 0.375, 0.125, 0.2323], ["Ge", 0.125, 0.875, 0.2323], ["Ge", 0.375, 0.625, 0.2323], ["Ge", 0.625, 0.375, 0.2323], ["Ge", 0.875, 0.125, 0.2323], ["Ge", 0.625, 0.875, 0.2323], ["Ge", 0.875, 0.625, 0.2323], ["Ge", 0.0, 0.25, 0.1858], ["Ge", 0.25, 0.0, 0.1858], ["Ge", 0.0, 0.75, 0.1858], ["Ge", 0.25, 0.5, 0.1858], ["Ge", 0.5, 0.25, 0.1858], ["Ge", 0.75, 0.0, 0.1858], ["Ge", 0.5, 0.75, 0.1858], ["Ge", 0.75, 0.5, 0.1858], ["Ge", 0.125, 0.125, 0.1394], ["Ge", 0.375, 0.375, 0.1394], ["Ge", 0.125, 0.625, 0.1394], ["Ge", 0.375, 0.875, 0.1394], ["Ge", 0.625, 0.125, 0.1394], ["Ge", 0.875, 0.375, 0.1394], ["Ge", 0.625, 0.625, 0.1394], ["Ge", 0.875, 0.875, 0.1394], ["Ge", 0.0028, 0.9999, 0.0882], ["Ge", 0.25, 0.2506, 0.0926], ["Ge", 0.0029, 0.496, 0.093], ["Ge", 0.2542, 0.7514, 0.089], ["Ge", 0.4979, 0.9976, 0.0934], ["Ge", 0.7574, 0.2478, 0.093], ["Ge", 0.4938, 0.5009, 0.093], ["Ge", 0.7559, 0.7493, 0.0946], ["Ge", 0.1302, 0.3766, 0.0445], ["Ge", 0.3726, 0.1235, 0.047], ["Ge", 0.1371, 0.8813, 0.0389], ["Ge", 0.3782, 0.6217, 0.0399], ["Ge", 0.6248, 0.3736, 0.0524], ["Ge", 0.8859, 0.1388, 0.0398], ["Ge", 0.6328, 0.8763, 0.0501], ["Ge", 0.8838, 0.6276, 0.0487], ["Ge", 0.0339, 0.2478, 0.9902], ["Ge", 0.2471, 0.0324, 0.9897], ["Ge", 0.0255, 0.7271, 1.0], ["Ge", 0.2301, 0.5121, 0.993], ["Ge", 0.5171, 0.2355, 0.0069], ["Ge", 0.7306, 0.0244, 0.0037], ["Ge", 0.5396, 0.73, 0.0024], ["Ge", 0.7393, 0.5106, 0.0105], ["O", 0.7533, 0.406, 0.7061], ["Zr", 0.959, 0.1215, 0.7305], ["Zr", 0.097, 0.3982, 0.6017], ["O", 0.0162, 0.7703, 0.5502], ["Zr", 0.7325, 0.1151, 0.6578], ["Zr", 0.3651, 0.6359, 0.8521], ["O", 0.7309, 0.9898, 0.5982], ["O", 0.0123, 0.258, 0.5749], ["O", 0.7505, 0.9626, 0.9519], ["Y", 0.5468, 0.9748, 0.927], ["Zr", 0.4546, 0.4062, 0.9074], ["O", 0.9582, 0.4642, 0.521], ["O", 0.6475, 0.6199, 0.9824], ["O", 0.4678, 0.0274, 0.6002], ["O", 0.9514, 0.7843, 0.9548], ["O", 0.3302, 0.8845, 0.7519], ["O", 0.3205, 0.0965, 0.8135], ["O", 0.2022, 0.0661, 0.6309], ["O", 0.257, 0.4386, 0.9423], ["Zr", 0.628, 0.2029, 0.8371], ["Zr", 0.9554, 0.948, 0.8174], ["O", 0.7703, 0.9235, 0.8091], ["Zr", 0.8891, 0.887, 0.5611], ["Zr", 0.3744, 0.8818, 0.5726], ["O", 0.323, 0.001, 0.9407], ["O", 0.956, 0.7781, 0.6599], ["O", 0.1108, 0.045, 0.7137], ["O", 0.1279, 0.5571, 0.8647], ["O", 0.2959, 0.7552, 0.5207], ["O", 0.7128, 0.2299, 0.6054], ["Zr", 0.2066, 0.774, 0.7802], ["O", 0.5452, 0.4721, 0.6898], ["O", 0.942, 0.1249, 0.7972], ["O", 0.9778, 0.0169, 0.5218], ["Zr", 0.7411, 0.9067, 0.7435], ["O", 0.8918, 0.2058, 0.6715], ["Zr", 0.5918, 0.3356, 0.7397], ["O", 0.0476, 0.6811, 0.7849], ["O", 0.711, 0.6438, 0.6527], ["O", 0.4387, 0.5857, 0.9114], ["Zr", 0.3576, 0.144, 0.6302], ["O", 0.1282, 0.1481, 0.4868], ["O", 0.7268, 0.2813, 0.7829], ["O", 0.4845, 0.9588, 0.5181], ["Y", 0.578, 0.3697, 0.6306], ["O", 0.3738, 0.0557, 0.6968], ["O", 0.4363, 0.844, 0.6453], ["Zr", 0.3528, 0.2812, 0.8111], ["O", 0.9101, 0.4355, 0.6231], ["O", 0.4719, 0.4854, 0.511], ["O", 0.476, 0.2519, 0.582], ["O", 0.801, 0.7489, 0.5884], ["O", 0.8065, 0.4182, 0.9727], ["O", 0.4585, 0.3049, 0.9618], ["O", 0.9336, 0.9055, 0.7485], ["Zr", 0.5961, 0.878, 0.8327], ["Zr", 0.1137, 0.0971, 0.5706], ["O", 0.009, 0.3229, 0.9404], ["O", 0.6938, 0.4808, 0.5781], ["Zr", 0.888, 0.6348, 0.6284], ["O", 0.5156, 0.2162, 0.7843], ["O", 0.6944, 0.8225, 0.8876], ["O", 0.9753, 0.3015, 0.7454], ["Y", 0.6383, 0.8188, 0.6247], ["O", 0.3301, 0.6415, 0.7848], ["Zr", 0.9693, 0.729, 0.7261], ["O", 0.6111, 0.2204, 0.6841], ["O", 0.8246, 0.5782, 0.8892], ["O", 0.2186, 0.4879, 0.5633], ["Y", 0.6055, 0.1118, 0.557], ["O", 0.1372, 0.7852, 0.7164], ["O", 0.7909, 0.8448, 0.5041], ["O", 0.5254, 0.7519, 0.5711], ["O", 0.1204, 0.617, 0.9773], ["Zr", 0.3579, 0.3734, 0.5552], ["O", 0.9645, 0.4006, 0.8635], ["Zr", 0.2677, 0.3653, 0.7051], ["O", 0.6305, 0.6315, 0.4868], ["Zr", 0.7023, 0.5824, 0.7146], ["Y", 0.6245, 0.6459, 0.9041], ["O", 0.6033, 0.1132, 0.9839], ["Zr", 0.4374, 0.5709, 0.736], ["Zr", 0.9654, 0.5978, 0.8405], ["O", 0.9326, 0.7782, 0.8526], ["O", 0.458, 0.4924, 0.5932], ["Zr", 0.5678, 0.5852, 0.5566], ["O", 0.6035, 0.5104, 0.7654], ["O", 0.9491, 0.9942, 0.8811], ["O", 0.7457, 0.2421, 0.5161], ["O", 0.8847, 0.4962, 0.7944], ["O", 0.4816, 0.2612, 0.8667], ["O", 0.5331, 0.7108, 0.716], ["O", 0.3693, 0.4518, 0.8471], ["Zr", 0.1545, 0.6737, 0.5631], ["O", 0.1351, 0.1346, 0.9737], ["O", 0.6413, 0.9388, 0.6832], ["Zr", 0.9215, 0.3825, 0.6882], ["O", 0.6298, 0.4436, 0.9048], ["O", 0.2403, 0.2401, 0.7545], ["O", 0.2527, 0.002, 0.5513], ["O", 0.1387, 0.9396, 0.8037], ["O", 0.0593, 0.5869, 0.6086], ["O", 0.1316, 0.6214, 0.4887], ["Zr", 0.2601, 0.0566, 0.7511], ["Zr", 0.1328, 0.3956, 0.8926], ["O", 0.2295, 0.7941, 0.6027], ["O", 0.7754, 0.2787, 0.864], ["O", 0.5225, 0.7957, 0.9516], ["O", 0.293, 0.534, 0.7014], ["O", 0.7921, 0.0667, 0.7207], ["O", 0.2102, 0.2822, 0.8565], ["O", 0.4042, 0.3907, 0.7554], ["O", 0.5719, 0.9105, 0.7678], ["O", 0.5288, 0.7044, 0.8419], ["O", 0.3788, 0.2976, 0.6636], ["O", 0.004, 0.9797, 0.603], ["O", 0.6321, 0.0475, 0.8637], ["Y", 0.8358, 0.3475, 0.5633], ["O", 0.1109, 0.3701, 0.6676], ["Zr", 0.4671, 0.8892, 0.7057], ["Zr", 0.8871, 0.3225, 0.8061], ["Zr", 0.8154, 0.4098, 0.9074], ["O", 0.2393, 0.2624, 0.5889], ["O", 0.9114, 0.5711, 0.6962], ["O", 0.6046, 0.1161, 0.4772], ["Zr", 0.8633, 0.8643, 0.9076], ["Y", 0.2726, 0.9696, 0.8646], ["O", 0.3253, 0.3007, 0.4973], ["Y", 0.1228, 0.8952, 0.6543], ["O", 0.4518, 0.9228, 0.8688], ["O", 0.7835, 0.7329, 0.7387], ["O", 0.2582, 0.7788, 0.8483]]}, "definitions": "The barrier for holes is the channel's valence edge less the insulator's, and that for electrons is the insulator's conduction edge less the channel's. By our own rule, the glass's valence edge passes over one filled level for every 20 anions, which in oxides usually puts it 0.2 to 0.7 eV under the highest, and with nitrogen can put it further. Its conduction edge passes over up to as many empty levels that are spread over fewer than ten atoms.", "run_times": ["r²SCAN and HSE06 on the channel's crystal in our DFT code (8 atoms): 44 s on 16 vCPUs (Intel Xeon).", "melt, quench and vibrations of the glass with PET-MAD, 6 runs (87 atoms): 726 to 2,023 s each on 4 vCPUs (AMD EPYC, Intel Xeon).", "r²SCAN relaxation of the glass in our DFT code, 6 runs (87 atoms): 100 to 357 s each on 16 vCPUs (AMD EPYC, Intel Xeon).", "levels of the glass in our DFT code, once with HSE06 and twice with dielectric-dependent PBE0, 6 runs (87 atoms): 132 to 382 s each on 16 vCPUs (AMD EPYC).", "melt and quench of the insulator on the channel with PET-MAD, 10 runs (220 atoms): 505 to 1,311 s each on 16 vCPUs (AMD EPYC, Intel Xeon).", "r²SCAN relaxation of the stack in our DFT code, 10 runs (220 atoms): 168 to 825 s each on 16 vCPUs (AMD EPYC, Intel Xeon)."]}